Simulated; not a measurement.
{"material": "amorphous SiO₂/largely crystalline HfO₂ with an oxide layer of 75% La and 25% Li", "family": "dipole layers between amorphous silica and largely crystalline hafnia", "design": {"dopant": "La", "codopant": "Li", "share": 25}, "added_cations_1e14_per_cm2": {"La": 5.44, "Li": 1.81}, "method": "Learned potentials made this structure. NEP89 quenched the two films, and PET-MAD relaxed them, and then, with every mass set to 25 u, melted the middle of the stack at 5000 K, held it at 3200 K for 4.5 ps, cooled it to 1400 K in 9 ps and then to 100 K, and relaxed it. r²SCAN at 500 eV (PAW, Γ point, dipole correction) then relaxed it for up to 12 steps, towards 0.12 eV/Å. Atoms tagged 0 stayed where the potentials put them, and those tagged 2 moved as one body. The undoped stacks' and crystalline oxides' values were calculated beforehand in the DFT code, with the same PAW files. A threshold shift is the vacuum step of a blank, which is the same stack with a layer of HfO₂, less this stack's.", "check_against_measurements": "This method missed its check: for six elements, differences between mean shifts were 0.32 V off, where 0.25 was allowed and predicting no change gives 0.44. That supports a large change's direction, and not its size. The other quantities are unchecked. No measured shift was compared for Li.", "limits": "There is no silicon channel, gate metal or fixed charge, and the layer was put at the interface by hand. The potentials have no explicit long-range electrostatics. PET-MAD's energies favour large dipoles more than r²SCAN's do, so it probably exaggerates differences between layers. The slab's free faces can set its gap. The melt's height is fixed by an assumed volume for each oxide, which the added thickness mostly repeats.", "note": "This is one small glass. Its step scatters from glass to glass by 0.6 to 1.2 V, depending on the layer, so only the mean of many is a prediction. A state's shares are as the DFT code divides it among the atoms, and another division would give other shares.", "zero_of_the_shifts": "The blank only adds HfO₂ to HfO₂, which should shift nothing, yet its vacuum step lies 0.26 ± 0.05 V from that of the stack with no layer, for an unknown cause. So the zero of these shifts is unsure by about that much, and those from the blank were mostly more negative than the measured ones.", "threshold_shift_of_all_cells_V": {"mean": -0.738, "standard_error": 0.068, "cells": 127, "mean_from_the_stack_with_no_layer": -0.471}, "r2SCAN": {"vacuum_step_hafnia_less_silica_eV": -0.87, "slab_gap_eV": 4.11, "highest_filled_state_shares": {"Si": 0.0, "O": 0.93, "Hf": 0.03, "La": 0.01, "Li": 0.02}, "lowest_empty_state_shares": {"Si": 0.0, "O": 0.39, "Hf": 0.61, "La": 0.0, "Li": 0.0}, "threshold_shift_V": -0.746, "largest_force_left_eV_per_angstrom": 0.089, "dopants": {"La": {"effective_coordination_number": 5.41, "oxygen_bond_angstrom": 2.438, "share_of_its_oxygens_on_Si": 0.5, "share_of_its_oxygens_on_Hf": 0.45}, "Li": {"effective_coordination_number": 3.26, "oxygen_bond_angstrom": 1.886, "share_of_its_oxygens_on_Si": 0.57, "share_of_its_oxygens_on_Hf": 0.43}}, "Si_O_Si_bridges": 43, "oxygens_on_one_Si": 10, "O_O_bonds": 0}, "structure_from_the_learned_potentials": {"cell_angstrom": [10.5, 10.5, 29.0], "elements": "Si O Si O O O O O O Si O O O O Si Si O Si O Si O O O O Si O Si Si O O Si O O Si Si Si O O O Si O Si O O O Si Si Si Si O O O O O O O O O O O Si Si O O Si O O Si O O O O Hf O O O O O O O O O O O Hf Hf Hf O Hf O O O O O Hf Hf O O Hf O Hf O O O Hf O O O O Hf Hf O O Hf O O O O Hf Hf O O Hf Hf O O Hf O O Hf O O O Hf Hf O O O Hf O Hf O Hf O O O O O La La O La O La La Li O Li O O La O", "tags": "111010101100101011100001100001100000100110101101111001101110001000011100111121222112111212221112212122221211222122212111211211122111122112212222111111111111111111", "positions_angstrom": [[4.007, 9.547, 11.728], [9.73, 1.081, 10.249], [0.122, 10.498, 14.359], [9.895, 1.526, 6.264], [8.001, 5.031, 12.69], [2.95, 8.216, 5.541], [2.674, 9.615, 12.702], [3.954, 6.67, 8.966], [2.046, 3.073, 13.225], [0.875, 2.411, 12.358], [7.539, 0.433, 5.495], [5.524, 9.154, 5.466], [0.346, 1.089, 13.168], [8.316, 4.594, 7.907], [8.329, 0.623, 11.044], [4.426, 3.384, 8.789], [2.611, 7.439, 14.281], [7.256, 4.67, 9.128], [1.469, 2.008, 10.845], [0.412, 2.685, 6.806], [1.203, 8.597, 7.453], [1.874, 0.763, 8.431], [1.94, 2.366, 6.39], [7.111, 6.128, 9.731], [7.762, 10.001, 13.956], [10.326, 4.081, 6.242], [7.068, 9.426, 5.937], [8.041, 10.284, 8.536], [0.317, 2.795, 8.435], [5.807, 8.272, 9.893], [1.79, 8.309, 13.198], [9.375, 7.399, 7.487], [2.1, 6.208, 7.036], [9.219, 7.242, 5.869], [4.06, 9.236, 6.196], [2.875, 1.327, 7.241], [5.435, 2.687, 12.838], [3.12, 4.274, 8.461], [8.546, 5.795, 5.544], [8.992, 4.48, 11.543], [5.028, 8.639, 12.568], [1.636, 7.568, 6.263], [7.554, 8.366, 14.099], [5.764, 4.244, 8.436], [8.092, 3.869, 10.309], [5.48, 1.95, 11.43], [8.265, 1.59, 6.372], [4.384, 8.229, 9.229], [0.556, 6.782, 10.646], [4.713, 2.839, 10.297], [7.768, 9.938, 10.048], [0.289, 7.352, 5.336], [3.415, 0.221, 6.197], [1.352, 7.314, 11.956], [3.417, 9.004, 10.301], [9.588, 9.929, 8.2], [7.046, 1.62, 11.06], [4.574, 0.579, 11.647], [8.398, 10.351, 12.447], [7.849, 1.303, 7.951], [10.303, 8.498, 8.25], [2.657, 5.803, 8.51], [1.517, 5.97, 9.637], [7.112, 9.356, 7.569], [8.732, 4.411, 6.363], [4.313, 8.902, 7.747], [8.168, 8.371, 5.335], [0.71, 1.582, 9.477], [0.41, 8.982, 13.743], [10.453, 8.046, 9.796], [4.19, 2.051, 7.887], [7.878, 3.098, 5.87], [4.308, 10.133, 18.005], [4.148, 6.026, 16.183], [0.759, 6.093, 20.0], [8.742, 8.207, 17.657], [0.777, 4.393, 23.664], [2.855, 3.8, 18.506], [4.279, 4.394, 23.664], [0.778, 9.643, 23.664], [9.53, 1.984, 21.655], [4.296, 1.209, 19.829], [5.699, 3.766, 18.46], [7.779, 9.642, 23.664], [7.723, 9.845, 18.316], [4.276, 5.237, 18.018], [5.939, 7.57, 19.579], [4.28, 9.642, 23.664], [2.448, 7.689, 19.562], [6.029, 9.959, 21.844], [6.027, 1.986, 21.655], [9.53, 9.959, 21.844], [5.986, 8.828, 17.865], [6.075, 6.267, 18.043], [0.978, 4.927, 18.164], [2.528, 8.492, 23.235], [4.275, 7.202, 23.602], [2.463, 6.321, 18.114], [9.53, 3.242, 23.237], [0.476, 3.104, 18.925], [4.279, 5.827, 22.134], [7.781, 4.393, 23.665], [7.781, 7.2, 23.605], [4.28, 1.952, 23.611], [9.461, 7.341, 19.479], [2.528, 4.711, 21.846], [4.257, 8.783, 19.758], [2.713, 8.822, 17.809], [9.53, 4.706, 21.842], [6.029, 3.242, 23.238], [9.53, 8.491, 23.236], [7.772, 0.754, 20.007], [0.779, 7.2, 23.608], [4.28, 0.58, 22.139], [2.523, 7.238, 21.651], [4.292, 6.155, 19.94], [0.78, 1.952, 23.61], [0.587, 8.19, 16.443], [7.573, 4.89, 18.189], [0.924, 9.837, 17.458], [2.531, 1.99, 21.656], [8.084, 3.12, 19.086], [9.59, 1.774, 19.511], [2.529, 3.244, 23.239], [2.486, 0.82, 17.937], [0.605, 8.608, 19.307], [2.38, 2.062, 19.445], [6.03, 4.71, 21.846], [6.03, 7.235, 21.653], [6.193, 2.104, 19.464], [7.762, 6.042, 19.987], [0.833, 0.84, 20.082], [7.774, 4.969, 16.226], [7.78, 0.577, 22.137], [0.778, 5.829, 22.135], [9.567, 0.366, 18.042], [4.31, 3.308, 15.253], [7.779, 1.95, 23.607], [0.78, 0.579, 22.138], [9.548, 5.751, 18.095], [7.781, 5.826, 22.135], [9.532, 7.235, 21.653], [6.029, 8.492, 23.234], [2.53, 9.963, 21.847], [0.948, 5.139, 16.179], [5.531, 6.113, 13.601], [7.741, 8.633, 19.904], [9.847, 5.813, 11.074], [4.136, 1.263, 14.404], [2.734, 4.884, 14.597], [9.068, 10.42, 14.881], [5.125, 8.0, 14.995], [10.056, 3.37, 12.097], [6.422, 4.227, 14.382], [6.766, 7.174, 11.865], [7.005, 7.593, 8.683], [6.179, 0.825, 17.97], [2.298, 7.39, 16.458], [4.285, 10.044, 16.012], [6.421, 0.279, 14.318], [9.445, 6.922, 15.823], [1.059, 0.291, 15.631]]}, "structure_after_r2SCAN": {"cell_angstrom": [10.5, 10.5, 29.0], "elements": "Si O Si O O O O O O Si O O O O Si Si O Si O Si O O O O Si O Si Si O O Si O O Si Si Si O O O Si O Si O O O Si Si Si Si O O O O O O O O O O O Si Si O O Si O O Si O O O O Hf O O O O O O O O O O O Hf Hf Hf O Hf O O O O O Hf Hf O O Hf O Hf O O O Hf O O O O Hf Hf O O Hf O O O O Hf Hf O O Hf Hf O O Hf O O Hf O O O Hf Hf O O O Hf O Hf O Hf O O O O O La La O La O La La Li O Li O O La O", "tags": "111010101100101011100001100001100000100110101101111001101110001000011100111121222112111212221112212122221211222122212111211211122111122112212222111111111111111111", "positions_angstrom": [[3.983, 9.656, 11.616], [9.754, 1.104, 10.214], [0.117, 10.674, 14.146], [9.895, 1.526, 6.264], [7.956, 5.152, 12.669], [2.95, 8.216, 5.541], [2.597, 9.843, 12.495], [3.954, 6.67, 8.966], [1.984, 3.256, 13.116], [0.833, 2.583, 12.232], [7.539, 0.433, 5.495], [5.524, 9.154, 5.466], [0.254, 1.243, 12.945], [8.316, 4.594, 7.907], [8.334, 0.699, 10.99], [4.426, 3.384, 8.789], [2.626, 7.842, 14.213], [7.234, 4.717, 9.098], [1.485, 2.14, 10.773], [0.412, 2.685, 6.806], [1.203, 8.597, 7.453], [1.874, 0.763, 8.431], [1.94, 2.366, 6.39], [7.094, 6.195, 9.643], [7.84, 10.0, 13.874], [10.326, 4.081, 6.242], [7.068, 9.426, 5.937], [8.041, 10.284, 8.536], [0.317, 2.795, 8.435], [5.78, 8.334, 9.872], [1.778, 8.534, 13.051], [9.375, 7.399, 7.487], [2.1, 6.208, 7.036], [9.219, 7.242, 5.869], [4.06, 9.236, 6.196], [2.875, 1.327, 7.241], [5.422, 2.642, 12.854], [3.12, 4.274, 8.461], [8.546, 5.795, 5.544], [8.939, 4.616, 11.518], [4.956, 8.757, 12.515], [1.636, 7.568, 6.263], [7.724, 8.348, 13.896], [5.764, 4.244, 8.436], [8.052, 3.963, 10.31], [5.498, 1.997, 11.399], [8.265, 1.59, 6.372], [4.359, 8.233, 9.214], [0.575, 6.834, 10.636], [4.712, 2.939, 10.321], [7.763, 9.975, 10.05], [0.289, 7.352, 5.336], [3.415, 0.221, 6.197], [1.407, 7.351, 11.946], [3.365, 9.006, 10.244], [9.588, 9.929, 8.2], [7.057, 1.702, 10.984], [4.592, 0.635, 11.438], [8.403, 10.477, 12.406], [7.849, 1.303, 7.951], [10.303, 8.498, 8.25], [2.657, 5.803, 8.51], [1.519, 5.976, 9.649], [7.112, 9.356, 7.569], [8.732, 4.411, 6.363], [4.313, 8.902, 7.747], [8.168, 8.371, 5.335], [0.723, 1.596, 9.457], [0.353, 9.155, 13.519], [10.498, 8.104, 9.799], [4.19, 2.051, 7.887], [7.878, 3.098, 5.87], [4.271, 10.672, 17.722], [4.233, 6.355, 15.846], [0.766, 6.648, 19.611], [8.655, 8.688, 17.286], [0.753, 4.985, 23.275], [2.828, 4.354, 18.218], [4.254, 4.986, 23.275], [0.754, 10.234, 23.276], [9.506, 2.576, 21.266], [4.27, 1.741, 19.456], [5.706, 4.284, 18.051], [7.754, 10.233, 23.275], [7.696, 10.373, 17.881], [4.268, 5.73, 17.697], [5.933, 8.127, 19.202], [4.255, 10.234, 23.276], [2.424, 8.188, 19.191], [6.005, 10.551, 21.456], [6.003, 2.578, 21.266], [9.505, 10.551, 21.455], [5.933, 9.358, 17.475], [6.051, 6.816, 17.68], [0.97, 5.459, 17.774], [2.503, 9.084, 22.846], [4.251, 7.794, 23.213], [2.472, 6.853, 17.711], [9.505, 3.834, 22.848], [0.45, 3.61, 18.463], [4.255, 6.419, 21.745], [7.756, 4.985, 23.276], [7.757, 7.792, 23.216], [4.256, 2.544, 23.223], [9.431, 7.902, 19.083], [2.504, 5.303, 21.457], [4.254, 9.332, 19.41], [2.67, 9.366, 17.528], [9.505, 5.298, 21.453], [6.005, 3.834, 22.849], [9.505, 9.083, 22.847], [7.744, 1.309, 19.608], [0.754, 7.792, 23.22], [4.256, 1.172, 21.75], [2.499, 7.83, 21.262], [4.266, 6.716, 19.584], [0.755, 2.543, 23.222], [0.523, 8.686, 16.226], [7.562, 5.443, 17.853], [0.893, 10.332, 17.191], [2.506, 2.581, 21.268], [8.057, 3.672, 18.731], [9.562, 2.322, 19.111], [2.504, 3.836, 22.85], [2.48, 1.383, 17.536], [0.566, 9.16, 19.003], [2.346, 2.603, 19.057], [6.006, 5.302, 21.458], [6.005, 7.827, 21.264], [6.183, 2.634, 19.075], [7.73, 6.624, 19.618], [0.802, 1.388, 19.688], [7.752, 5.458, 15.9], [7.756, 1.169, 21.748], [0.754, 6.421, 21.746], [9.535, 0.903, 17.656], [4.136, 3.64, 15.079], [7.754, 2.542, 23.218], [0.756, 1.171, 21.749], [9.537, 6.26, 17.758], [7.757, 6.418, 21.746], [9.508, 7.827, 21.264], [6.004, 9.084, 22.846], [2.506, 10.555, 21.459], [0.937, 5.654, 15.803], [5.237, 6.031, 13.272], [7.717, 9.219, 19.512], [9.82, 5.942, 11.081], [3.617, 1.647, 14.264], [2.852, 5.355, 14.19], [9.12, 10.518, 14.792], [5.187, 8.491, 14.952], [10.025, 3.523, 12.01], [6.31, 4.367, 14.324], [6.618, 7.162, 11.805], [6.956, 7.658, 8.644], [6.14, 1.367, 17.578], [2.19, 7.905, 16.116], [4.155, 10.456, 15.732], [6.47, 0.064, 14.408], [9.467, 7.288, 15.435], [1.17, 0.629, 15.268]]}, "run_times": ["melt and quench of 2 cells with the learned potential PET-MAD, 64 runs (162 atoms): 2,010 to 5,324 s each on 4 vCPUs (AMD EPYC, Intel Xeon).", "r²SCAN relaxation, 127 runs (162 atoms): 122 to 1,111 s each on 16 vCPUs (AMD EPYC, Intel Xeon).", "HSE06 single point, 4 runs (162 atoms): 418 to 564 s each on 16 vCPUs (AMD EPYC)."]}